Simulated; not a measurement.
{"formula": "Ba2TiO4", "space_group": "P2_1/c", "property": "relaxed structure and ground state", "method": {"name": "rev-vdW-DF2", "program": "VASP 6.6.1", "in_general": "The crystal is relaxed with density functional theory in VASP, a plane-wave PAW code, using rev-vdW-DF2, a nonlocal van der Waals functional, with spin. DFT starts from a learned potential's guess (PET-MAD or PET-OMat) where that lies near the starting structure, and from the starting structure too where the guess goes far. A few collinear magnetic orders are tried wherever a moment survives, and the relaxation keeps the starting symmetry unless such an order lowers it. All this is at 0 K, for perfectly ordered crystals, without zero-point energy, spin–orbit coupling or a Hubbard U. VASP gives the energies, forces and stresses, and our own optimiser moves the atoms and the cell, with the stress corrected for the finite cutoff."}, "values": {"volume_Å3_per_atom": 17.65, "density_g_per_cm3": 5.2, "formation_energy_eV_per_atom": -3.215, "band_gap_eV": 4.24, "least_direct_gap_eV": 4.37, "magnetic_order": "none"}, "structure": {"cell": {"a": 6.137, "b": 7.671, "c": 11.834, "beta": 117.48}, "sites": [["Ba", "4e", 0.0251, -0.0002, 0.301], ["Ba", "4e", 0.3076, 0.159, 0.0748], ["Ti", "4e", 0.3435, 0.7206, 0.0828], ["O", "4e", 0.1406, 0.6736, 0.6369], ["O", "4e", 0.2591, 0.6817, 0.4265], ["O", "4e", 0.2793, 0.0095, 0.5664], ["O", "4e", 0.3318, 0.239, 0.8109]], "relaxed_in": "rev-vdW-DF2", "starting_structure": "a measured one from the Crystallography Open Database", "before_relaxation": {"space_group": "P2_1/c", "cell": {"a": 6.096, "b": 7.681, "c": 11.902, "beta": 117.77}, "sites": [["Ba", "4e", 0.0285, 0.0002, 0.3006], ["Ba", "4e", 0.31, 0.1588, 0.0754], ["Ti", "4e", 0.3413, 0.7202, 0.0824], ["O", "4e", 0.1445, 0.6757, 0.6396], ["O", "4e", 0.2505, 0.6801, 0.4267], ["O", "4e", 0.2872, 0.0066, 0.569], ["O", "4e", 0.3333, 0.2366, 0.8143]]}}, "measured": ["Measured at an unlisted temperature: a = 6.096 Å, b = 7.681 Å, c = 11.902 Å and β = 117.77° (Wu and Brown, Acta Crystallographica B 29, 2009, 1973; COD 2107242). The relaxed volume is 0.2% larger. In the measured cell, the relaxed fractional coordinates put every atom within 0.06 Å of its measured place."], "notes_on_the_results": {"notes": ["Relaxed Ba₂TiO₄: space group P2_1/c, 28 atoms in the primitive cell, 17.65 Å³ per atom, 5.20 g/cm³", "Neighbours: Ba1 has 8 O at 2.69 to 2.94 Å. Ba2 has 7 O at 2.55 to 3.25 Å [1 more O at 3.47 Å]. Ti has 4 O (1 at 1.80 and 3 at 1.83 Å) [TiO₄ tetrahedron, angles 104 to 113°]. O1 and O2 have 1 Ti at 1.83 Å and 4 Ba at 2.67 to 3.08 Å. O3 has 1 Ti at 1.80 Å and 3 Ba (1 at 2.55, 1 at 2.79 and 1 at 2.94 Å). O4 has 1 Ti at 1.83 Å and 4 Ba (3 at 2.69 to 2.84 and 1 at 3.25 Å). The shortest Ba–Ti distance is 3.37 Å and Ba–Ba 3.90 Å.", "Formation energy: −3.215 eV per atom, from bcc Ba (space group Im-3m), ω-Ti (space group P6/mmm; rev-vdW-DF2 puts this form 11 meV per atom lower than hcp Ti) and O₂ molecules.", "Magnetism: no moments survive from a start with parallel spins.", "Band gap (rev-vdW-DF2): 4.24 eV, indirect, from the zone-boundary point k = (0.5, 0, 0) to Γ. The least direct gap is 4.37 eV, at Γ. Here k is in the reciprocal axes of the conventional cell."]}, "run_times": {"this_calculation": ["VASP, rev-vdW-DF2 single point, 2 runs (28 atoms): 2.6 min (12 k-points, spin-polarised, light settings) and 4.3 min (40 k-points) on 32 vCPUs (AMD EPYC).", "The learned potential PET-OMat, finite-difference Hessian to precondition DFT's relaxation (28 atoms): 11 s on 4 vCPUs (AMD EPYC).", "VASP, rev-vdW-DF2 relaxation (28 atoms, 12 k-points, 4 steps): 6.3 min on 32 vCPUs (AMD EPYC).", "VASP, rev-vdW-DF2 single point with band energies (28 atoms, 24 k-points, bands at 104 k-points): 17 min on 32 vCPUs (AMD EPYC).", "Together these used 16 vCPU-hours."]}}